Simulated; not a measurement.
{"formula": "Sb(SeO3)F", "space_group": "P2_1/m", "property": "Mössbauer parameters", "of": {"nucleus": "121Sb"}, "method": {"name": "r²SCAN+rVV10", "program": "dft", "known_error": "In our tests its isomer shifts missed 16 measured ones by 0.5 mm/s on average, and its quadrupole couplings missed 83 measured ones of various elements, three of them Sb's, by 10% in the median."}, "notes": ["The parameters are for atoms at rest. Velocities are for the γ ray of 37.13 keV. The coupling is eQVzz, for the ground level's tabulated quadrupole moment Q of −543 mb (Stone, IAEA, INDC(NDS)-0833, 2021).", "The isomer shift is against InSb, from the density at the nucleus by a straight line that is fitted to the measured shifts of 16 sites. In our tests that line put InSb itself at +0.47 mm/s, and not at zero. How well it ranks similar crystals hasn't been tested.", "Spin–orbit coupling is left out, which can move the gradients at and beside Sb. In our tests it moved some heavy elements' by next to nothing, and Bi's in Bi₂Se₃ by over half.", "The remaining notes are on the crystal's structure and ground state.", "The gap in r²SCAN+rVV10 is typically 20 to 30% too narrow, by our tests."], "values": {"sites": {"Sb": {"isomer_shift_mm_per_s": -6.63, "quadrupole_coupling_mm_per_s": 15.43, "Vzz_1e21_V_per_m2": -35.2, "asymmetry": 0.18, "Vzz_axis": "at 48° to its shortest bond (to F)"}}}, "structure": {"cell": {"a": 4.439, "b": 6.844, "c": 6.535, "beta": 100.81}, "sites": [["Sb", "2e", 0.152, 0.25, 0.3465], ["Se", "2e", 0.8163, 0.25, 0.8412], ["O", "2e", 0.1451, 0.25, 0.0339], ["O", "4f", 0.0944, 0.5665, 0.3112], ["F", "2e", 0.7015, 0.25, 0.2707]], "relaxed_in": "r²SCAN+rVV10", "starting_structure": "a calculated one, made by putting other elements into a structure from the Materials Project or the Crystallography Open Database and relaxing it with the learned potential PET-OMat"}, "ground_state": {"method": "r²SCAN+rVV10", "program": "dft", "energy_above_hull_meV_per_atom": 45, "magnetic_order": "none"}, "notes_on_the_results": {"notes": ["By Löwdin's projections, Sb's valence shell holds 1.77 s and 1.66 p electrons, of which the p orbital along the axis of Vzz holds 0.73 electrons, and the two across it 0.47 each on average. These counts move charge from anions to cations, so they compare only between sites with like neighbours, and to about 0.03 electron. In our tests such counts followed large changes of a gradient, but not always those of about 10%. In a few test crystals an s electron was worth about −19 mm/s of shift, and a p electron +1."]}, "run_times": {"this_property": ["r²SCAN+rVV10 single point with electric field gradients (12 atoms, 216 k-points): 10 s on 16 vCPUs (AMD EPYC).", "r²SCAN+rVV10 single point (12 atoms, 216 k-points): 12 s on 16 vCPUs (AMD EPYC).", "Together these used 5.9 vCPU-minutes."]}}